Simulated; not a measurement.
{"formula": "RbLiPb2I6", "space_group": "R3", "property": "orbital make-up of the electronic states", "method": {"name": "r²SCAN+rVV10, with Löwdin's projections of the states", "program": "our DFT code", "known_error": "In our tests on 61 crystals, our DFT code and VASP agreed within 0.05 eV on a centre and 1 point on a share nine times in ten, but another choice of orbitals often changes a share by 10 to 60% of itself, and typically moves a centre by 0.1 eV, or by 0.3 for an early metal's d and 0.7 for a metal's p."}, "notes": ["Our DFT code projects the states on free atoms' orbitals, made orthogonal by Löwdin's method, and our own script averages over energy, so counts and shares are approximate.", "A shell's centre is the mean energy of the middle 80% of its filled states, over all its element's atoms, and its marks are the means around their 10% and 90% points. Its count includes its share of the bonds, so a formally empty shell has one too.", "Energies are from the valence-band top, and states are counted down to −17 eV. A shell may have gaps between its marks, so its centre is a mean and needn't be a level. Weight in a distant band can pull a mark far out, and the centre too.", "The shares of the highest filled and the lowest empty state are means over any states that are degenerate with them. Those within 0.3 eV can differ, since a flatter band nearby can outweigh that state.", "The rest of the states lies in shells that aren't named, such as most elements' outer s, or in no orbital, as between the atoms. Most metals' empty p shells aren't projected on, so their neighbours' counts and shares take in part of that weight.", "These states are calculated without spin–orbit coupling, which would split I 5p, Pb 6p and Rb 4p.", "The remaining notes are on the crystal's structure and ground state.", "Without spin–orbit coupling, the gap in r²SCAN+rVV10 of a halide of Tl or Pb is typically about 10% too narrow.", "With spin–orbit coupling a gap in r²SCAN+rVV10 is usually too narrow, so it needn't be nearer the real one than the gap without."], "structure": {"cell": {"a": 8.129, "c": 22.121}, "sites": [["Rb", "3a", 0, 0, 0], ["Li", "3a", 0, 0, 0.4793], ["Pb", "3a", 0, 0, 0.2929], ["Pb", "3a", 0, 0, 0.8075], ["I", "9b", 0.0116, 0.3471, 0.2225], ["I", "9b", 0.0204, 0.6167, 0.0629]], "relaxed_in": "r²SCAN+rVV10", "starting_structure": "a calculated one from the Alexandria database"}, "values": {"filled_shells": {"Rb 4p": {"electrons_per_atom": 6.0, "centre_eV": -10.13, "lower_mark_eV": -10.2, "upper_mark_eV": -10.1}, "Pb 6s": {"electrons_per_atom": 2.0, "centre_eV": -7.1, "lower_mark_eV": -9.0, "upper_mark_eV": -1.9}, "Pb 6p": {"electrons_per_atom": 1.6, "centre_eV": null, "lower_mark_eV": null, "upper_mark_eV": -1.5}, "I 5p": {"electrons_per_atom": 5.4, "centre_eV": -1.49, "lower_mark_eV": -2.8, "upper_mark_eV": -0.6}}, "shares_within_0.3_eV_of_the_valence_band_top_percent": {"I 5p": 79, "Pb 6s": 18, "Pb 6p": 2, "the rest": 1}, "shares_within_0.3_eV_of_the_conduction_band_bottom_percent": {"Pb 6p": 75, "I 5p": 11, "the rest": 13}, "shares_of_the_highest_filled_state_percent": {"I 5p": 78, "Pb 6s": 21, "the rest": 1}, "shares_of_the_lowest_empty_state_percent": {"Pb 6p": 79, "I 5p": 9, "the rest": 12}}, "ground_state": {"method": "r²SCAN+rVV10", "program": "our DFT code", "energy_above_hull_meV_per_atom": 60, "magnetic_order": "none"}, "notes_on_the_results": {"notes": ["Part of Pb 6p lies far down, among the s bands, which pull its lower mark down to −11.4 eV, and can pull its centre too, which comes out at −3.34 eV, so neither is given as a value.", "The highest energy at which Rb 4p holds most of the states is −10.09 eV, and the next band begins 1.95 eV above that."]}, "run_times": {"this_property": ["Our DFT code, r²SCAN+rVV10 single point with density of states (10 atoms, 4×4×4 k-mesh, 9×9×9 k-mesh for the density of states): 83 s on 16 vCPUs (Intel Xeon)."]}}